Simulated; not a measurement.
{"formula": "Sr4CrNb3O12", "space_group": "Im-3m", "property": "orbital make-up of the electronic states", "method": {"name": "r²SCAN+U (U = 1 eV on Cr), with Löwdin's projections of the states", "program": "our DFT code", "known_error": "In our tests on eleven compounds of Cr to Ni, VASP's U, which acts on other orbitals than our DFT code's, gave the d states 1 to 9 points more of the valence edge, in one made the lowest empty state another band's, and moved the d states' centre up by up to 0.4 eV and the anion's p down by up to 0.6 in the five where those were compared, while another choice of orbitals often changes a share by 10 to 60% of itself."}, "notes": ["Our DFT code projects the states on free atoms' orbitals, made orthogonal by Löwdin's method, and our own script averages over energy, so counts and shares are approximate.", "A shell's centre is the mean energy of the middle 80% of its filled states, over all its element's atoms, and its marks are the means around their 10% and 90% points. Its count includes its share of the bonds, so a formally empty shell has one too.", "What a shell has below the lowest energy that is counted, as in the 2s bands of N, O and F, is left out, so its count can be short.", "Energies are from the Fermi level, and states are counted down to −12 eV. A shell may have gaps between its marks, so its centre is a mean and needn't be a level. Weight in a distant band can pull a mark far out, and the centre too.", "The U lowers the filled states of the shell that it acts on and raises the empty ones, so these figures depend on its size.", "Densities of states are of both spins, and are converged to about 5%, except beside narrow peaks and in dips. Those at the Fermi level are averaged over about 0.1 eV, so beside a steep edge they take in its tail.", "The rest of the states lies in shells that aren't named, such as most elements' outer s, or in no orbital, as between the atoms. Most metals' empty p shells aren't projected on, so their neighbours' counts and shares take in part of that weight.", "The empty d shell of Sr is projected on for the shares, and not for the counts.", "The d shell of Sr is wide enough to take in part of the neighbours' states, so its weight at the Fermi level can be too high.", "The remaining notes are on the crystal's structure and ground state.", "r²SCAN+U can choose the wrong magnetic order, or give one to a crystal that really has none."], "caution": "The crystal's structure or ground state is in some doubt; see the notes after the results.", "values": {"filled_shells": {"Cr 3d": {"electrons_per_atom": 4.1, "centre_eV": -4.39, "lower_mark_eV": -7.1, "upper_mark_eV": -2.5}, "Nb 4d": {"electrons_per_atom": 2.8, "centre_eV": -6.2, "lower_mark_eV": -8.3, "upper_mark_eV": -0.4}, "O 2p": {"electrons_per_atom": 5.1, "centre_eV": -5.72, "lower_mark_eV": -7.7, "upper_mark_eV": -4.0}}, "states_at_the_fermi_level_per_eV_per_atom": 0.19, "mean_states_per_eV_per_atom_in_ranges_from_the_fermi_level": {"−1.5 to 0 eV": 0.067, "−0.3 to 0 eV": 0.16, "0 to 0.3 eV": 0.15, "0 to 1.5 eV": 0.34}, "shares_at_the_fermi_level_percent": {"Nb 4d": 74, "O 2p": 19, "Sr 4d": 3, "Cr 3d": 2, "the rest": 2}, "states_at_the_fermi_level_per_eV_per_atom_of_its_element": {"Sr 4d": 0.026, "Cr 3d": 0.082, "Nb 4d": 0.91, "O 2p": 0.059}}, "structure": {"cell": {"a": 7.994}, "sites": [["Sr", "8c", 0.25, 0.25, 0.25], ["Cr", "2a", 0, 0, 0], ["Nb", "6b", 0, 0.5, 0.5], ["O", "12d", 0.25, 0, 0.5], ["O", "12e", 0.2496, 0, 0]], "relaxed_in": "r²SCAN+U (U = 1 eV on Cr)", "starting_structure": "a calculated one from the Alexandria database"}, "ground_state": {"method": "r²SCAN+U", "program": "our DFT code", "energy_above_hull_meV_per_atom": 27, "magnetic_order": "ferrimagnetic"}, "notes_on_the_results": {"notes": ["Within 1.5 eV of the Fermi level the density of states, per eV and atom and averaged over about 0.1 eV, is highest (0.71) at the upper end of that range. Unaveraged, it is under 0.002, as in a gap or a very light band, from about −2.52 to −0.97 eV.", "The remaining notes are on the crystal's structure and ground state.", "The lowest calculated mixture of competing phases rests on the fitted energy of Cr, with which that metal's compounds are usually off by 0.1 eV for each of its atoms, and seldom by over 0.3. Alloys and other metal-rich compounds of Cr are left out in r²SCAN+U, and one of them might lower the mixture.", "The electrons with a U may settle in several states, and this is the lowest that a search found in this cell.", "The ground state's Fermi level lies about 1.0 eV above a gap of about 1.5 eV, with 2 electrons between them for every 20 atoms.", "The crystal comes out as a metal with its U, which suits insulators: a U favours moments, and an order of charges or orbitals that would open a gap can be missed."]}, "run_times": {"this_property": ["Our DFT code, r²SCAN+U single point with density of states, 2 runs (20 atoms, 7×7×7 k-mesh, 12×12×12 k-mesh for the density of states, spin-polarised): 40 to 49 s each on 16 vCPUs (AMD EPYC).", "Of these, the runs added for the analysis of the shells (methods run: r²SCAN+U) used 11 vCPU-minutes.", "Of these, the runs added for the analysis of the Fermi level (methods run: r²SCAN+U) used 13 vCPU-minutes.", "A calculation may also rest on runs that weren't added for it."]}}